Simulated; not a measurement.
{"formula": "ZnNi9O10", "space_group": "P-1", "property": "refractive index and optical absorption", "method": {"name": "r²SCAN+U by independent particles, moved to HSE06's gap, without excitons, local fields, phonons or spin–orbit coupling", "program": "dft", "known_error": "We have no test on magnets, and in our tests on 54 other crystals with direct gaps over 1.2 eV, it missed the refractive index measured below the gap by 3% on average."}, "notes": ["In a magnet one shift for all transitions is crude, and those within an ion's own shell, which colour many such crystals, are missing.", "The onsets share the error of HSE06's gap. In our tests on 44 magnetic insulators of 3d metals, HSE06 missed the measured gap, mostly an edge of absorption, by 0.7 eV on average, and was usually too wide.", "The remaining notes are on the crystal's structure and ground state.", "In our tests on oxides of divalent Mn or Ni, the gap in r²SCAN with a U was mostly too narrow, by up to 1.8 eV.", "r²SCAN+U can choose the wrong magnetic order, or give one to a crystal that really has none."], "values": {"refractive_index_at_long_wavelengths": 2.17, "electronic_permittivity": 4.73, "refractive_index_at_589_nm": 2.24, "birefringence_at_long_wavelengths": 0.002, "birefringence_at_589_nm": 0.002, "abbe_number": 25, "onset_of_direct_absorption_at_1_per_μm_eV": 4.8, "onset_above_band_gap_eV": 0.7, "onset_of_direct_absorption_at_10_per_μm_eV": 4.99, "direct_absorption_at_589_nm_per_μm": 0, "efficiency_of_an_ideal_solar_cell_0.5_μm_thick_by_direct_absorption_percent": 0.0}, "structure": {"cell": {"a": 5.137, "b": 5.924, "c": 6.625, "alpha": 102.82, "beta": 97.42, "gamma": 106.81}, "sites": [["Zn", "1a", 0, 0, 0], ["Ni", "1c", 0, 0.5, 0], ["Ni", "2i", 0.2002, 0.4004, 0.4005], ["Ni", "2i", 0.2008, 0.8998, 0.3998], ["Ni", "2i", 0.3988, 0.3, 0.7992], ["Ni", "2i", 0.3998, 0.7996, 0.7998], ["O", "2i", 0.0995, 0.4504, 0.7002], ["O", "2i", 0.1006, 0.9493, 0.6976], ["O", "2i", 0.3017, 0.3524, 0.101], ["O", "2i", 0.3025, 0.849, 0.1009], ["O", "2i", 0.5002, 0.7497, 0.5009]], "relaxed_in": "r²SCAN+U (U = 2.4 eV on Ni)", "starting_structure": "a calculated one from the Materials Project"}, "ground_state": {"method": "r²SCAN+U", "program": "dft", "energy_above_hull_meV_per_atom": 13, "magnetic_order": "ferrimagnetic"}, "notes_on_the_results": {"notes": ["Every transition is moved up by 1.08 eV, which makes the least direct gap 4.29 eV, as in HSE06. The band gap in HSE06 is 4.11 eV, and without phonons nothing is absorbed between the two.", "The transition across r²SCAN+U's least direct gap, at Γ, is forbidden or nearly so: its Kane energy 2|p|²/m is under 0.01 eV. The first transition at that point whose mean Kane energy is 1 eV or more lies 1.26 eV higher.", "Direct absorption that is under 1 per μm, but can still matter in a thick piece, begins at the least direct gap of 4.29 eV.", "The polarisations' onsets lie close together: their spread, from where one reaches 1 per μm to where all do, is 0.07 eV.", "Up to 11 eV, the mean ε₂, smoothed, has a peak of 12 at 5.8 eV."]}, "run_times": {"this_property": ["HSE06 single point with band energies (20 atoms, 36 k-points, bands at 12 k-points, spin-polarised): 75 s on 16 vCPUs (AMD EPYC).", "r²SCAN+U single point with independent-particle optics, 2 runs (20 atoms, 240 k-points, spin-polarised): 1.9 min (1 k-point for the optics, 74 empty bands) and 66 min (92 empty bands) on 16 vCPUs (AMD EPYC).", "Together these used 18 vCPU-hours."]}}